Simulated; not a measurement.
{"formula": "K2C2", "space_group": "I4_1/acd", "property": "relaxed structure and formation energy", "method": {"name": "r²SCAN", "program": "dft", "known_error": "On alloys and other crystals with few anions or none in our tests, it missed measured formation enthalpies by 0.05 eV per atom and volumes by 1.5% on average. Its competing phases and elements may have used any of our builds. Put on one zero, their energies agreed within 0.13 meV per atom in nine of ten, but about one magnetic run in fifty ended in another state."}, "notes": ["A learned potential took the relaxation's first steps, and DFT finished it. No distortion of lower symmetry was looked for, except any that an order of spins or orbitals brings, so the crystal may be unstable against one.", "The hull is built from a list of measured and predicted phases of these elements, in the same method. Most of those were relaxed by a learned potential and then loosely by DFT, which in a few left the potential's cell as it was.", "The formation energy is relative to bcc K and graphite.", "The gap in r²SCAN is typically 20 to 30% too narrow, by our tests."], "structure": {"origin_choice": 2, "cell": {"a": 7.609, "c": 14.548}, "sites": [["K", "16e", 0.1914, 0, 0.25], ["C", "16f", 0.0584, 0.3084, 0.125]], "relaxed_in": "r²SCAN", "before_relaxation": {"source": "a calculated one from the Materials Project", "space_group": "I4_1/acd", "origin_choice": 2, "cell": {"a": 7.666, "c": 14.66}, "sites": [["K", "16e", 0.1918, 0, 0.25], ["C", "16f", 0.0585, 0.3085, 0.125]]}}, "values": {"formation_energy_eV_per_atom": 0.135, "energy_above_hull_meV_per_atom": 164, "cohesive_energy_eV_per_atom": 4.1, "band_gap_eV": 3.52, "gap_is_direct": false, "least_direct_gap_eV": 3.54, "density_g_per_cm3": 1.61, "volume_Å3_per_atom": 26.32, "magnetic_order": "none", "dimensions_of_bonding": 3, "is_polar": false, "nearest_neighbours_Å": {"C–C": 1.26, "K–C": 3.01}, "neighbours": {"K": "6 C (4 at 3.01 and 2 at 3.14 Å)", "C": "1 C at 1.26 Å and 6 K (4 at 3.01 and 2 at 3.14 Å)"}, "shortest_distances_of_other_pairs_Å": {"K–K": 3.69}, "lowest_mixture_of_other_formulas": [{"formula": "KC8", "space_group": "Fddd", "share_of_atoms": 0.562, "formation_energy_eV_per_atom": -0.052, "structure_is_from": "the Materials Project"}, {"formula": "K", "share_of_atoms": 0.438}], "energy_above_that_mixture_meV_per_atom": 164}, "measured": ["The measured highest Raman-active phonon that isn't an LO mode is 1821 cm⁻¹, by Raman scattering, on a powder (Hemmersbach et al., Zeitschrift für anorganische und allgemeine Chemie, 1999).", "Measured: density 1.62 g/cm³ (X-ray).", "Measured: volume 26.00 Å³/atom (diffraction)."], "notes_on_the_results": {"notes": ["Another structure of this formula, one built by analogy in space group Immm, lies 1 meV per atom above the crystal, which counts as a tie, and has nearly the same volume.", "The relaxed crystal is itself among the listed phases, one from the Materials Project, and the Materials Project or the COD lists a sample in its space group.", "No moments survive from a start with parallel spins.", "The band gap is indirect, from Γ to the zone-boundary point k = (0, 0, 1). The least direct gap lies at the zone-boundary point k = (0, 0, 1). Here k is in the reciprocal axes of the conventional cell."]}, "run_times": {"relaxation_and_ground_state": ["r²SCAN single point, 2 runs (16 atoms): 11 s (3×3×3 k-mesh, spin-polarised) and 12 s (5×5×5 k-mesh) on 4 vCPUs (AMD EPYC).", "r²SCAN relaxation (16 atoms, 3×3×3 k-mesh, 4 steps): 10 s on 4 vCPUs (AMD EPYC).", "r²SCAN single point with band energies (16 atoms, 3×3×3 k-mesh, bands at 41 k-points): 7 s on 16 vCPUs (AMD EPYC).", "r²SCAN single point with band energies, 2 runs (16 atoms, 3×3×3 k-mesh): 10 s (bands at 5 k-points) and 11 s (bands at 14 k-points) on 4 vCPUs (AMD EPYC).", "Together these used 5.5 vCPU-minutes."]}}